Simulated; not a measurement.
{"formula": "C20H18N2O6", "space_group": "P-1", "property": "electric field gradients and quadrupole couplings", "method": {"name": "r²SCAN+rVV10", "program": "dft", "known_error": "In our tests on 74 crystals, 83 quadrupole couplings of various elements lay typically 10% from the measured ones, and within 25% four times in five, though small ones can be far off."}, "notes": ["The gradients are for atoms at rest. Vzz is the tensor's principal value of largest size. A coupling is the size of eQVzz/h, for the isotope's tabulated quadrupole moment Q (Stone, IAEA, INDC(NDS)-0833, 2021). A site's number counts its element's sites in the structure's order.", "Our tests had no ²H, and no ¹⁴N in a molecule. Where water or a CH₃, NH₃ or NH₄ group turns, a measured coupling is an average, and can be far smaller."], "caution": "The crystal's structure or ground state is in some doubt; see the notes after the results.", "structure": {"cell": {"a": 6.979, "b": 7.538, "c": 8.032, "alpha": 76.2, "beta": 83.35, "gamma": 84.87}, "sites": [["C", "2i", 0.0253, 0.1005, 0.1288], ["C", "2i", 0.0384, 0.0761, 0.8283], ["C", "2i", 0.0627, 0.172, 0.9536], ["C", "2i", 0.0945, 0.1921, 0.6597], ["C", "2i", 0.1398, 0.3485, 0.8629], ["C", "2i", 0.3211, 0.5611, 0.269], ["C", "2i", 0.3502, 0.7731, 0.4572], ["C", "2i", 0.4216, 0.8696, 0.1455], ["C", "2i", 0.4478, 0.833, 0.9803], ["C", "2i", 0.4765, 0.0404, 0.1607], ["H", "2i", 0.044, 0.1752, 0.2249], ["H", "2i", 0.2514, 0.4832, 0.3886], ["H", "2i", 0.2331, 0.5607, 0.1653], ["H", "2i", 0.2816, 0.6622, 0.5508], ["H", "2i", 0.2727, 0.9014, 0.4726], ["H", "2i", 0.4088, 0.7043, 0.9609], ["H", "2i", 0.4622, 0.4926, 0.2395], ["H", "2i", 0.4573, 0.0761, 0.2847], ["H", "2i", 0.5006, 0.7739, 0.4847], ["O", "2i", 0.1039, 0.1699, 0.5158], ["O", "2i", 0.1517, 0.3564, 0.6875], ["O", "2i", 0.1925, 0.4711, 0.9141], ["N", "2i", 0.3394, 0.7462, 0.2854]], "relaxed_in": "r²SCAN+rVV10", "starting_structure": "a measured one from the Crystallography Open Database"}, "values": {"sites": {"C1": {"Vzz_1e21_V_per_m2": 3.55, "asymmetry": 0.23}, "C2": {"Vzz_1e21_V_per_m2": 1.96, "asymmetry": 0.63}, "C3": {"Vzz_1e21_V_per_m2": 2.31, "asymmetry": 0.62}, "C4": {"Vzz_1e21_V_per_m2": -3.75, "asymmetry": 0.45}, "C5": {"Vzz_1e21_V_per_m2": -3.7, "asymmetry": 0.62}, "C6": {"Vzz_1e21_V_per_m2": 3.07, "asymmetry": 0.24}, "C7": {"Vzz_1e21_V_per_m2": 3.07, "asymmetry": 0.23}, "C8": {"Vzz_1e21_V_per_m2": -2.41, "asymmetry": 0.5}, "C9": {"Vzz_1e21_V_per_m2": 2.12, "asymmetry": 0.27}, "C10": {"Vzz_1e21_V_per_m2": 2.24, "asymmetry": 0.3}, "H1": {"Vzz_1e21_V_per_m2": 2.78, "asymmetry": 0.04, "isotope": "2H", "quadrupole_coupling_size_MHz": 0.192, "highest_NQR_line_MHz": 0.146}, "H2": {"Vzz_1e21_V_per_m2": 2.78, "asymmetry": 0.07, "isotope": "2H", "quadrupole_coupling_size_MHz": 0.192, "highest_NQR_line_MHz": 0.148}, "H3": {"Vzz_1e21_V_per_m2": 2.69, "asymmetry": 0.05, "isotope": "2H", "quadrupole_coupling_size_MHz": 0.186, "highest_NQR_line_MHz": 0.142}, "H4": {"Vzz_1e21_V_per_m2": 2.76, "asymmetry": 0.08, "isotope": "2H", "quadrupole_coupling_size_MHz": 0.191, "highest_NQR_line_MHz": 0.147}, "H5": {"Vzz_1e21_V_per_m2": 2.65, "asymmetry": 0.07, "isotope": "2H", "quadrupole_coupling_size_MHz": 0.183, "highest_NQR_line_MHz": 0.141}, "H6": {"Vzz_1e21_V_per_m2": 2.88, "asymmetry": 0.1, "isotope": "2H", "quadrupole_coupling_size_MHz": 0.199, "highest_NQR_line_MHz": 0.154}, "H7": {"Vzz_1e21_V_per_m2": 2.64, "asymmetry": 0.07, "isotope": "2H", "quadrupole_coupling_size_MHz": 0.182, "highest_NQR_line_MHz": 0.14}, "H8": {"Vzz_1e21_V_per_m2": 2.91, "asymmetry": 0.09, "isotope": "2H", "quadrupole_coupling_size_MHz": 0.201, "highest_NQR_line_MHz": 0.155}, "H9": {"Vzz_1e21_V_per_m2": 2.67, "asymmetry": 0.07, "isotope": "2H", "quadrupole_coupling_size_MHz": 0.184, "highest_NQR_line_MHz": 0.141}, "O1": {"Vzz_1e21_V_per_m2": -14.8, "asymmetry": 0.07, "isotope": "17O", "quadrupole_coupling_size_MHz": 9.13, "highest_NQR_line_MHz": 2.74}, "O2": {"Vzz_1e21_V_per_m2": 12.7, "asymmetry": 0.36, "isotope": "17O", "quadrupole_coupling_size_MHz": 7.87, "highest_NQR_line_MHz": 2.3}, "O3": {"Vzz_1e21_V_per_m2": -15.1, "asymmetry": 0.14, "isotope": "17O", "quadrupole_coupling_size_MHz": 9.32, "highest_NQR_line_MHz": 2.79}, "N": {"Vzz_1e21_V_per_m2": -9.56, "asymmetry": 0.02, "Vzz_axis": "at 82° to its shortest bond (to C)", "isotope": "14N", "quadrupole_coupling_size_MHz": 4.72, "highest_NQR_line_MHz": 3.56}}}, "ground_state": {"method": "r²SCAN+rVV10", "program": "dft", "energy_above_hull_meV_per_atom": 222, "magnetic_order": "none"}, "notes_on_the_results": {"notes": ["By Löwdin's projections, N's p orbital along the axis of Vzz holds 1.60 electrons, and the two across it 1.16 each on average. These counts move charge from anions to cations, so they compare only between sites with like neighbours, and to about 0.03 electron. In our tests such counts followed large changes of a gradient, but not always those of about 10%.", "The remaining notes are on the crystal's structure and ground state.", "Its volume ends 9% smaller than in the measured structure from which it began. The calculation leaves out thermal and zero-point expansion.", "In r²SCAN+rVV10, a gap as narrow as this crystal's is often half the real one, or less."]}, "run_times": {"this_property": ["r²SCAN+rVV10 single point with electric field gradients (46 atoms, 120 k-points): 20 s on 16 vCPUs (AMD EPYC).", "r²SCAN+rVV10 single point (46 atoms, 120 k-points): 35 s on 16 vCPUs (AMD EPYC).", "Together these used 15 vCPU-minutes."]}}